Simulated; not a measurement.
{"fragment": "Ta(N(CH3)2)4(NH)", "formula": "TaC8H25N5", "face": "ε-TaN(10-11)", "about": "Part of a network of reactions for the thermal atomic layer deposition of TaN on itself. The slab was cut from the crystal at rev-vdW-DF2's lattice (a = 5.210, c = 2.913 Å), and is 9.2 Å thick, with its lowest 58% of atoms held and N outermost. In rev-vdW-DF2 it had the lowest surface energy of 12 endings with the film's own formula, of 4 low-index faces that aren't polar, each in its smallest cell. In rev-vdW-DF2's tests of this slab with Cl, CO and an adatom, a finer k-mesh than the energies' moved an energy of adsorption by up to 0.02 eV (0.7%), a wider cell (where the site was the same) by 0.006 eV (0.3%), and more held layers by 0.03 eV (1.1%), where the percentages are of those energies' mean size. Vibrations are taken on a rigid slab, so by the reduced mass the stretch of a bond to one of its N, other than H's, can be a quarter or more too low. The film is taken to be this form of the crystal, though it may grow in another, or be amorphous.", "method": "Plane-wave PAW DFT. rev-vdW-DF2 made the structures and vibrations, from starts that learned potentials proposed, and r²SCAN+rVV10, optB88-vdW and RPBE are single points on those structures. optB88-vdW is close kin to rev-vdW-DF2, so their agreement shows little, and RPBE has no dispersion, so it binds large fragments too weakly. A star marks what is adsorbed. Each fragment is alone in its cell on a clean face, where a film that grows is crowded and rough. Energies are electronic, with no zero-point energy unless they say so. The slab is Ta84N84, with its lowest 98 atoms held, in a cell of 1.96 nm² by 27.5 Å, with a dipole correction. Its k-mesh is 2×2 shifted for structures and 2×2 shifted for energies, which are extrapolated from a Gaussian smearing of 0.2 eV. Each energy had a search for lower electronic states. rev-vdW-DF2's also tested for a magnet, and the other methods have spin only where it found one. Free molecules and solids were relaxed in rev-vdW-DF2 too, in cells and meshes of their own, and each method has one cutoff for them and the slab. Atoms count as bonded within 1.22 times the sum of their covalent radii plus 0.1 Å, and hollows of different stacking aren't told apart. Wavenumbers are with the slab held still, so by the reduced mass the stretch of a bond to one of its atoms is too low, by up to about half where that atom is much the lighter.", "search": "The learned potential PET-MAD relaxed 112 starts, which were made by docking it at random sites. It then tried 96 changes to the lowest. Another learned potential relaxed 144 more starts. DFT relaxed 3 of the proposed structures.", "known_errors": ["Against 9 binding energies of H, O and small molecules on Ru, Rh and Ir, derived from measurements, the mean absolute error was 0.33 eV (29% of the mean size) in rev-vdW-DF2, 0.49 (43%) in r²SCAN+rVV10, 0.33 (29%) in optB88-vdW and 0.29 (25%) in RPBE. In rev-vdW-DF2, all of them were too strong. RPBE's error is mostly that of NH₃ and two alkanes, which it binds too weakly or not at all. In rev-vdW-DF2, 7 differences between them of over 0.2 eV (0.61 on average) were 25% off, and 100% had the right sign. So rev-vdW-DF2 missed our pass mark (0.2 eV and 25%, with differences under 50% off and 85% right in sign). Trends between faces are barely tested. No measured case had a halogen, a precursor or a large ligand, or was on Mo or a compound.", "In all 26 whole reactions that were checked against tabulated enthalpies (of metal halides, carbonyls and RuO₄), all four methods put the way from the gaseous precursor to the film too far uphill, by a mean 1.6 to 1.9 eV a molecule (47% to 57% of the mean size). Their spread doesn't show this error, and how it's shared among the steps is unknown.", "A random 75 early fragments were searched again, about three times as hard and from another seed. In rev-vdW-DF2 that found a state over 0.1 eV lower (3% of a mean formation energy) in 6 of them, by at most 0.8 eV. The larger ones among them had had about 50 to 65 starts on PET-MAD, where later ones have 112."], "first_starts_that_became_something_else_on_PET-MAD": {"Ta(N(CH3)2)3(NH)* + N(CH3)2*": 36, "Ta(N(CH3)2)2(NH)* + 2 N(CH3)2*": 15, "Ta(N(CH3)2)4* + NH*": 2, "Ta(N(CH3)2)3* + N(CH3)2* + NH*": 1}, "formation_energy_eV": {"reaction": "Ta(solid) + 8 CH4(g) + 5 NH3(g) → Ta(N(CH3)2)4(NH)* + 11 H2(g)", "rev-vdW-DF2": 2.13, "r²SCAN+rVV10": 2.46, "optB88-vdW": 1.53, "RPBE": 7.55, "range": "6.02 eV, 176% of their mean size (0.93 eV without RPBE)", "signs": "agree"}, "in_rev-vdW-DF2": {"bonded": "Ta to 1 N and 2 Ta; N to 1 Ta (×2); N to 2 Ta", "bonds_to_the_slab_Å": {"Ta1–N(s)": [2.07], "Ta1–Ta(s)": [2.93, 3.25], "N24–Ta(s)": [2.25], "N33–Ta(s)": [2.32], "N38–Ta(s)": [2.15, 2.19]}, "own_bonds_Å": {"Ta1–N6": 2.05, "C2–N6": 1.47, "N6–C7": 1.46, "Ta1–N15": 2.04, "C11–N15": 1.46, "N15–C16": 1.46, "Ta1–N24": 2.24, "C20–N24": 1.48, "N24–C25": 1.47, "Ta1–N33": 2.21, "C29–N33": 1.47, "N33–C34": 1.47, "Ta1–N38": 2.15}, "bader_charge_e": -0.73, "bader_charges_e": {"Ta1": 2.52, "C2": 0.32, "N6": -1.12, "C7": 0.35, "C11": 0.32, "N15": -1.13, "C16": 0.34, "C20": 0.31, "N24": -1.17, "C25": 0.3, "C29": 0.24, "N33": -1.17, "C34": 0.26, "N38": -1.42}, "work_function_eV": {"clean": 4.27, "with_it": 3.37}, "d_band_centre_of_the_bonded_atoms_when_clean_eV": 0.94, "largest_move_of_a_slab_atom_Å": 0.21, "wavenumbers_cm-1": "44 53 70 75 87 97 101 113 131 139 152 180 185 203 215 218 231 235 242 248 254 267 268 272 283 294 308 312 317 348 354 360 373 391 421 437 463 493 501 526 532 567 636 766 894 912 933 941 1017 1023 1028 1030 1037 1054 1058 1065 1090 1098 1099 1107 1110 1115 1117 1119 1198 1206 1215 1220 1335 1363 1379 1380 1384 1399 1402 1405 1409 1413 1418 1421 1423 1429 1432 1434 1439 1442 1447 1454 1460 1463 1465 1495 2584 2758 2843 2863 2870 2874 2877 2885 2888 2898 2907 2911 2914 2919 2921 2935 2959 2976 3001 3009 3013 3021 3028 3033 3321", "poses_and_their_eV_above_it_on_the_structures_mesh": [["Ta to 1 N and 2 Ta; N to 1 Ta (×2); N to 2 Ta", 0.0], ["Ta to 1 N and 2 Ta; N to 1 Ta (×2); N to 2 Ta", 0.03]], "structure_Å": "Ta1 0.00 0.00 1.96; C2 1.50 -0.15 4.64; H3 1.19 0.90 4.59; H4 1.11 -0.58 5.58; H5 2.61 -0.18 4.71; N6 1.04 -0.90 3.47; C7 1.64 -2.23 3.54; H8 2.73 -2.19 3.38; H9 1.47 -2.68 4.54; H10 1.22 -2.92 2.80; C11 -1.74 2.40 2.82; H12 -1.57 2.62 1.76; H13 -2.83 2.32 2.97; H14 -1.40 3.27 3.42; N15 -1.06 1.18 3.24; C16 -1.46 0.84 4.60; H17 -1.09 -0.14 4.89; H18 -2.57 0.84 4.68; H19 -1.09 1.59 5.32; C20 -1.76 -2.66 2.32; H21 -0.86 -3.22 2.03; H22 -2.63 -3.26 2.00; H23 -1.77 -2.59 3.43; N24 -1.80 -1.31 1.72; C25 -3.10 -0.74 2.11; H26 -3.19 0.30 1.76; H27 -3.93 -1.34 1.69; H28 -3.22 -0.76 3.21; C29 1.44 2.74 1.80; H30 2.21 3.41 1.31; H31 0.41 3.03 1.50; H32 1.50 2.92 2.89; N33 1.69 1.34 1.45; C34 3.02 0.93 1.92; H35 3.19 -0.14 1.68; H36 3.12 1.05 3.01; H37 3.81 1.59 1.50; N38 0.61 -1.59 0.65; H39 0.67 -2.51 1.12; Ta(s) 1.30 1.09 -0.82; Ta(s) -1.20 -1.20 -0.44; N(s) -0.60 0.78 0.13; Ta(s) 1.68 -2.12 -1.19"}, "doubts": ["Some of these results are doubtful; see the notes after them."], "notes_on_the_results": {"doubts": ["In DFT 1 of its 3 starts didn't stay whole, and the lowest of those became Ta(N(CH3)2)3(NH)* + N(CH3)2*, so this minimum may be a high and short-lived one, whose energy is no guide to how strongly the face binds it."]}, "run_times": ["a search for a fragment's poses with the learned potential PET-MAD (207 atoms): 2,710 s on 16 vCPUs (AMD EPYC).", "relaxations with a learned potential, and not DFT (207 atoms): 59 s on one shared H100.", "rev-vdW-DF2 relaxation of a slab, 4 runs (168 to 207 atoms): 202 to 4,161 s each on 16 vCPUs (AMD EPYC, Intel Xeon).", "a run of the DFT code that needed more memory, 2 runs (168 to 207 atoms): 312 to 1,382 s each on 16 vCPUs (AMD EPYC, Intel Xeon).", "rev-vdW-DF2 single point on a slab, with a search for lower electronic states, 2 runs (168 to 207 atoms): 766 to 890 s each on 32 vCPUs (AMD EPYC, Intel Xeon).", "r²SCAN+rVV10 single point on a slab, with a search for lower electronic states, 2 runs (168 to 207 atoms): 552 to 1,000 s each on 16 vCPUs (AMD EPYC, Intel Xeon).", "optB88-vdW single point on a slab, with a search for lower electronic states, 2 runs (168 to 207 atoms): 301 to 496 s each on 16 vCPUs (Intel Xeon).", "RPBE single point on a slab, with a search for lower electronic states, 2 runs (168 to 207 atoms): 162 to 431 s each on 16 vCPUs (AMD EPYC, Intel Xeon).", "rev-vdW-DF2 single point on a slab, with a search for lower electronic states (168 atoms): 192 s on 16 vCPUs (AMD EPYC).", "rev-vdW-DF2 force constants of an adsorbate by finite differences in the DFT code, 7 runs (207 atoms): 3,359 to 10,773 s each on 16 vCPUs (AMD EPYC, Intel Xeon)."]}